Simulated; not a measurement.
{"formula": "YNbNi10", "space_group": "Pmmm", "property": "electric field gradients and quadrupole couplings", "method": {"name": "r²SCAN", "program": "our DFT code", "known_error": "In our tests on 74 crystals, none a known magnet or with a U, 83 quadrupole couplings lay typically 10% from the measured ones, but small ones can be far off, and in four salts with nearly degenerate d orbitals Fe's Mössbauer splittings were mostly 1.6 to 3 times too large."}, "notes": ["The gradients are for atoms at rest. Vzz is the tensor's principal value of largest size. A coupling is the size of eQVzz/h, for the isotope's tabulated quadrupole moment Q (Stone, IAEA, INDC(NDS)-0833, 2021). A site's number counts its element's sites in the structure's order.", "The gradients are those of the magnetic state, whose order, uneven filling of the orbitals or slight distortion can give a site a gradient or an asymmetry that the structure's symmetry forbids. Where it makes a site's atoms differ, the largest is given. An NQR line leaves out the hyperfine field of that order, which would split it.", "The remaining notes are on the crystal's structure and ground state.", "r²SCAN can give a metal moments that are too large, or that the real one lacks, and can choose the wrong order."], "caution": "Some of these results are doubtful; see the notes after them.", "values": {"sites": {"Y": {"Vzz_1e21_V_per_m2": 7.09, "asymmetry": 0.01}, "Nb": {"Vzz_1e21_V_per_m2": 11.9, "asymmetry": 0.14, "Vzz_axis": "along a", "isotope": "93Nb", "quadrupole_coupling_size_MHz": 91.9, "highest_NQR_line_MHz": 15.3}, "Ni1": {"Vzz_1e21_V_per_m2": -1.19, "asymmetry": 0.48, "isotope": "61Ni", "quadrupole_coupling_size_MHz": 4.65, "highest_NQR_line_MHz": 2.42}, "Ni2": {"Vzz_1e21_V_per_m2": -2.15, "asymmetry": 0.01, "isotope": "61Ni", "quadrupole_coupling_size_MHz": 8.43, "highest_NQR_line_MHz": 4.21}, "Ni3": {"Vzz_1e21_V_per_m2": -0.91, "asymmetry": 0.8, "isotope": "61Ni", "quadrupole_coupling_size_MHz": 3.58, "highest_NQR_line_MHz": 1.97}, "Ni4": {"Vzz_1e21_V_per_m2": -1.32, "asymmetry": 0.85, "isotope": "61Ni", "quadrupole_coupling_size_MHz": 5.18, "highest_NQR_line_MHz": 2.88}, "Ni5": {"Vzz_1e21_V_per_m2": -1.55, "asymmetry": 0.28, "isotope": "61Ni", "quadrupole_coupling_size_MHz": 6.06, "highest_NQR_line_MHz": 3.07}}}, "structure": {"cell": {"a": 3.921, "b": 4.714, "c": 8.191}, "sites": [["Y", "1a", 0, 0, 0], ["Nb", "1g", 0, 0.5, 0.5], ["Ni", "1d", 0.5, 0, 0.5], ["Ni", "1f", 0.5, 0.5, 0], ["Ni", "2q", 0, 0, 0.3432], ["Ni", "2r", 0, 0.5, 0.1813], ["Ni", "4v", 0.5, 0.2554, 0.2597]], "relaxed_in": "r²SCAN", "starting_structure": "a calculated one from the Alexandria database"}, "ground_state": {"method": "r²SCAN", "program": "our DFT code", "energy_above_hull_meV_per_atom": 88, "magnetic_order": "ferromagnetic"}, "notes_on_the_results": {"notes": ["By Löwdin's projections, Nb's d orbitals hold 4.28 electrons, and dxy + dx²−y² − (dxz + dyz)/2 − dz² is +0.31, with z along the axis of Vzz. These counts move charge from anions to cations, so they compare only between sites with like neighbours, and to about 0.03 electron. A positive imbalance makes Vzz more positive, but uneven p orbitals, which aren't counted, often outweigh it.", "The gradient at Ni1, Ni2, Ni3, Ni4 and Ni5 is less sure than the known error says. In our repeats of gradients over 0.3 × 10²¹ V/m² that passed our other checks, our DFT code's and VASP's sizes differed by over a quarter at 17 of 48 sites of Ni and 12 of 44 of Ir, against 4% of all others.", "At Y, Ni1, Ni2, Ni3, Ni4 and Ni5, a coarser mesh of k-points may change the gradient by up to a quarter, or by 0.04 × 10²¹ V/m² where it is small.", "Where the asymmetry is near 1, Vzz's sign and axis say little."]}, "run_times": {"this_property": ["Our DFT code, r²SCAN single point with electric field gradients, 2 runs (12 atoms, spin-polarised): 84 s (576 k-points) and 1.8 min (1,200 k-points) on 16 vCPUs (Intel Xeon).", "Our DFT code, r²SCAN single point (12 atoms, 576 k-points, spin-polarised): 1.9 min on 16 vCPUs (Intel Xeon).", "Together these used 82 vCPU-minutes."]}}